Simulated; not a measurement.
{"fragment": "OSiO", "formula": "SiO2", "face": "tetragonal MoSi₂(112)", "about": "Part of a survey of atoms and small clusters of C, B, Si and P, some with N or O, which a precursor or co-reactant might leave in the thermal atomic layer deposition of MoSi2 on itself. The slab was cut from the crystal at rev-vdW-DF2's lattice (a = 3.215, c = 7.867 Å), and is 8.3 Å thick, with its lowest 57% of atoms held and Si outermost. In rev-vdW-DF2 it had the lowest surface energy of 19 endings of 9 low-index faces that aren't polar, each in its smallest cell, at chemical potentials midway between those of the film's equilibria with its two neighbouring solids. In rev-vdW-DF2's tests of this slab with Cl, CO and an adatom, a finer k-mesh than the energies' moved an energy of adsorption by up to 0.02 eV (1.8%), a wider cell (where the site was the same) by 0.03 eV (2.3%), and more held layers by 0.09 eV (7.4%), where the percentages are of those energies' mean size. Its outer atoms shift off their symmetric places, in patterns that lie within 0.02 eV a cell of one another. The film is taken to be this form of the crystal, though it may grow in another, or be amorphous.", "method": "Plane-wave PAW DFT. rev-vdW-DF2 made the structures and vibrations, from starts that learned potentials proposed, and r²SCAN+rVV10, optB88-vdW and RPBE are single points on those structures. optB88-vdW is close kin to rev-vdW-DF2, so their agreement shows little, and RPBE has no dispersion, so it binds large fragments too weakly. A star marks what is adsorbed. Each fragment is alone in its cell on a clean face, where a film that grows is crowded and rough. Energies are electronic, with no zero-point energy unless they say so. The slab is Mo24Si60, with its lowest 48 atoms held, in a cell of 1.24 nm² by 25 Å, with a dipole correction. Its k-mesh is 2×2 shifted for structures and 3×3 for energies, which are extrapolated from a Gaussian smearing of 0.2 eV. Each energy had a search for lower electronic states. rev-vdW-DF2's also tested for a magnet, and the other methods have spin only where it found one. Free molecules and solids were relaxed in rev-vdW-DF2 too, in cells and meshes of their own, and each method has one cutoff for them and the slab. Atoms count as bonded within 1.22 times the sum of their covalent radii plus 0.1 Å, and hollows of different stacking aren't told apart. Wavenumbers are with the slab held still, so by the reduced mass the stretch of a bond to one of its atoms is too low, by up to about half where that atom is much the lighter.", "search": "The learned potential PET-MAD relaxed 112 starts, which were made by docking it at random sites. It then tried 64 changes to the lowest. Another learned potential relaxed 144 more starts. DFT relaxed 5 of the proposed structures.", "known_errors": ["Against 9 binding energies of H, O and small molecules on Ru, Rh and Ir, derived from measurements, the mean absolute error was 0.33 eV (29% of the mean size) in rev-vdW-DF2, 0.49 (43%) in r²SCAN+rVV10, 0.33 (29%) in optB88-vdW and 0.29 (25%) in RPBE. In rev-vdW-DF2, all of them were too strong. RPBE's error is mostly that of NH₃ and two alkanes, which it binds too weakly or not at all. In rev-vdW-DF2, 7 differences between them of over 0.2 eV (0.61 on average) were 25% off, and 100% had the right sign. So rev-vdW-DF2 missed our pass mark (0.2 eV and 25%, with differences under 50% off and 85% right in sign). Trends between faces are barely tested. No measured case had a halogen, a precursor or a large ligand, or was on Mo or a compound.", "No measured case had B, Si, P, a bare cluster or a C–C scission, and the error in an energy of formation grows with each atom.", "A random 75 early fragments were searched again, about three times as hard and from another seed. In rev-vdW-DF2 that found a state over 0.1 eV lower (3% of a mean formation energy) in 6 of them, by at most 0.8 eV. The larger ones among them had had about 50 to 65 starts on PET-MAD, where later ones have 112."], "first_starts_that_became_something_else_on_PET-MAD": {"SiO* + O*": 3}, "formation_energy_eV": {"reaction": "2 H2O(g) + SiH4(g) → OSiO* + 4 H2(g)", "rev-vdW-DF2": -2.67, "r²SCAN+rVV10": -2.76, "optB88-vdW": -2.75, "RPBE": -1.88, "range": "0.88 eV, 35% of their mean size (0.09 eV without RPBE)", "signs": "agree"}, "in_rev-vdW-DF2": {"bonded": "O to 1 Si (×2); Si to 1 Mo and 3 Si", "bonds_to_the_slab_Å": {"O1–Si(s)": [1.8], "Si2–Mo(s)": [2.34], "Si2–Si(s)": [2.49, 2.55, 2.7], "O3–Si(s)": [1.79]}, "own_bonds_Å": {"O1–Si2": 1.64, "Si2–O3": 1.66}, "bader_charge_e": -1.33, "bader_charges_e": {"O1": -1.6, "Si2": 1.86, "O3": -1.59}, "work_function_eV": {"clean": 4.58, "with_it": 4.81}, "d_band_centre_of_the_bonded_atoms_when_clean_eV": -0.28, "largest_move_of_a_slab_atom_Å": 0.63, "poses_and_their_eV_above_it_on_the_structures_mesh": [["O to 1 Si (×2); Si to 1 Mo and 3 Si", 0.0], ["O to 1 Si (×2); Si to 1 Mo and 2 Si", 0.03], ["O to 1 Si (×2)", 0.07], ["O to 1 Si (×2); Si to 1 Mo and 2 Si", 0.25], ["O to 1 Si (×2); Si to 1 Mo and 4 Si", 0.3]], "structure_Å": "O1 0.00 0.00 1.77; Si2 -1.29 -0.75 1.09; O3 -2.48 -1.71 1.73; Si(s) 0.88 0.27 0.22; Mo(s) -1.14 -1.11 -1.22; Si(s) -2.03 1.35 -0.44; Si(s) -2.94 -2.34 0.12"}, "doubts": ["Some of these results are doubtful; see the notes after them."], "notes_on_the_results": {"doubts": ["It moves distant atoms of the slab by up to 0.5 Å, so its energy may include a change of the face itself."]}, "run_times": ["a search for a fragment's poses with the learned potential PET-MAD (87 atoms): 480 s on 16 vCPUs (AMD EPYC).", "relaxations with a learned potential, and not DFT (87 atoms): 19 s on one shared H100.", "rev-vdW-DF2 relaxation of a slab, 6 runs (84 to 87 atoms): 23 to 288 s each on 16 vCPUs (AMD EPYC, Intel Xeon).", "rev-vdW-DF2 single point on a slab, with a search for lower electronic states, 4 runs (84 to 87 atoms): 16 to 1,395 s each on 16 vCPUs (AMD EPYC, Intel Xeon).", "r²SCAN+rVV10 single point on a slab, with a search for lower electronic states, 2 runs (84 to 87 atoms): 92 to 141 s each on 16 vCPUs (AMD EPYC).", "optB88-vdW single point on a slab, with a search for lower electronic states, 2 runs (84 to 87 atoms): 29 to 98 s each on 16 vCPUs (AMD EPYC, Intel Xeon).", "RPBE single point on a slab, with a search for lower electronic states, 2 runs (84 to 87 atoms): 32 to 41 s each on 16 vCPUs (AMD EPYC).", "rev-vdW-DF2 force constants of an adsorbate by finite differences in the DFT code (87 atoms): 784 s on 16 vCPUs (Intel Xeon)."]}